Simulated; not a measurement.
{"formula": "BaSr2Re2O9", "space_group": "R-3m", "property": "plasma frequency and Fermi velocity", "method": {"name": "r²SCAN", "program": "The DFT code and BoltzTraP2 26.3.1", "known_error": "In our tests on 28 metals, its plasma frequencies missed the measured ones by 13% in the median and were mostly too high, most of all in the magnets Fe and FeSn, at 1.7 and 2.6 times the measured."}, "notes": ["BoltzTraP2 interpolated the bands from 431 irreducible k-points. The sums over the Fermi surface are at 300 K, without spin–orbit coupling, averaged over magnetic domains. The plasma frequency is Drude's, unscreened. All electrons are taken to have one mean free path λ, which isn't calculated. Correlations that make electrons heavier are left out.", "These are the figures of the magnetic order that is given, and can change much with that order.", "The remaining notes are on the crystal's structure and ground state.", "Without a U, r²SCAN can turn an insulating oxide or halide with moments into a metal.", "r²SCAN can give a metal moments that are too large, or that the real one lacks, and can choose the wrong order."], "caution": "The crystal's structure or ground state is in some doubt; see the notes after the results.", "values": {"plasma_frequency_eV": 1.57, "rms_fermi_velocity_1e5_m_per_s": 1.92, "resistivity_times_mean_free_path_1e-16_ohm_m2": 40.6, "lowest_plasma_frequency_eV": 1.04, "highest_plasma_frequency_eV": 1.77, "resistivity_times_mean_free_path_along_best_axis_1e-16_ohm_m2": 32.5, "resistivity_times_mean_free_path_along_worst_axis_1e-16_ohm_m2": 80.8}, "structure": {"cell": {"a": 5.602, "c": 20.121}, "sites": [["Ba", "3a", 0, 0, 0], ["Sr", "6c", 0, 0, 0.2083], ["Re", "6c", 0, 0, 0.3942], ["O", "9e", 0.5, 0, 0], ["O", "18h", 0.1609, 0.8391, 0.5585]], "relaxed_in": "r²SCAN", "starting_structure": "a calculated one, made by putting other elements into a structure from the Materials Project or the Crystallography Open Database and relaxing it with the learned potential PET-OMat"}, "ground_state": {"method": "r²SCAN", "program": "dft", "energy_above_hull_meV_per_atom": 34, "magnetic_order": "antiferromagnetic", "kind_of_order_is_decided_in_this_method": false}, "notes_on_the_results": {"notes": ["The plasma frequency is 1.77 eV in the ab plane and 1.04 along c, with a root mean square of 1.57. On their own k-mesh, these sums have 0.33 states per eV and atom at the Fermi level.", "The resistivity times λ is 32.5 × 10⁻¹⁶ Ω m² in the ab plane and 80.8 along c, with a harmonic mean of 40.6.", "The remaining notes are on the crystal's structure and ground state.", "The magnetic order is undecided, since the lowest states are too close to rank with confidence.", "In its magnetic order, a distortion strains the crystal by up to 0.3% and shifts atoms by up to 0.02 Å, which is averaged out in the structure that is given.", "The ground state's Fermi level lies about 0.7 eV above a gap of about 2.0 eV, with 4 electrons between them for every 28 atoms.", "The moments vanish in a run with spin–orbit coupling, so the magnetic order that is given may exist only without it."]}, "run_times": {"this_property": ["r²SCAN single point with band energies, 5 runs (28 atoms, 392 k-points, spin-polarised): from 2.0 min to 3.0 min (both of those: bands at 320 k-points) on 16 vCPUs, summing to 12 min.", "BoltzTraP2, band interpolation and Boltzmann transport, 3 runs (28 atoms, 12 bands): from 2 s (69 irreducible k-points) to 3 s (431 irreducible k-points) on 4 vCPUs (Intel Xeon), summing to 8 s.", "Together these used 3.2 vCPU-hours."]}}